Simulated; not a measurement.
{"formula": "GeO2", "space_group": "P4_2/mnm", "property": "surface energy and band edges", "of": {"face": "(1 1 0)", "termination": "O, with Ge2O2 at 1.21 Å beneath it as cut"}, "method": {"name": "r²SCAN on a slab, with HSE06 for the band edges that are marked so", "program": "dft", "known_error": "In our tests on ten faces, ionisation energies were on average 0.4 eV off in HSE06 and 0.8 in r²SCAN, and up to 1.1 and 1.7 too low (MgO), and seven faces' affinities 0.3 and 0.4 eV off on average, and up to 0.9 and 1.2; the surface energy is untested."}, "notes": ["The band edges are the crystal's own, and leave out the face's states in the gap.", "The cut breaks 11.2 Ge–O (1.91 Å) bonds per nm², for the two new faces together.", "The slab is bare and stoichiometric. A learned potential (PET-OMat) chose its cut and starting positions, from which r²SCAN relaxed it, with its middle held. A reconstruction may have been missed.", "The remaining notes are on the crystal's structure and ground state.", "The gap in r²SCAN is typically 20 to 30% too narrow, by our tests."], "values": {"surface_energy_J_per_m2": 1.19, "ionisation_energy_eV": 8.45, "electron_affinity_eV": 5.94, "ionisation_energy_hse06_eV": 9.39, "electron_affinity_hse06_eV": 5.65, "gap_at_face_eV": 2.24, "filled_surface_states_above_valence_top_eV": 0.28, "tensile_surface_stress_averaged_over_directions_N_per_m": 1.4, "outer_atoms_move_out_from_slab_middle_A": {"O": 0.06}}, "structure": {"cell": {"a": 4.411, "c": 2.87}, "sites": [["Ge", "2a", 0, 0, 0], ["O", "4f", 0.306, 0.306, 0]], "relaxed_in": "r²SCAN", "starting_structure": "a calculated one from the Materials Project", "slab": {"atoms": 42, "thickness_A": 21.8, "surface_cell": {"a": 2.87, "b": 6.24, "gamma": 90.0}}}, "ground_state": {"method": "r²SCAN", "program": "dft", "energy_above_hull_meV_per_atom": 0, "magnetic_order": "none"}, "notes_on_the_results": {"notes": ["The remaining notes are on the crystal's structure and ground state.", "The crystal's relaxation began in space group Pnnm with 6 atoms in the primitive cell, and ended within 0.03 Å of the higher symmetry of space group P4_2/mnm."]}, "run_times": {"this_property": ["The learned potential PET-OMat, first guess at the structure, which DFT may not use (6 atoms): 9 s on 4 vCPUs (Intel Xeon).", "The learned potential PET-OMat, screening and relaxations of candidate slabs, 3 runs (at most 128 atoms): from 33 s (1 face) to 5.3 min (12 faces) on 16 vCPUs, summing to 7.1 min.", "r²SCAN relaxation in a fixed cell, 6 runs (cell with vacuum): from 27 s (42 atoms, 18 k-points, 5 steps) to 3.6 min (54 atoms, 12 k-points, 7 steps) on 16 vCPUs, summing to 8.0 min.", "r²SCAN single point, 10 runs: from 2 s (6 atoms, 224 k-points) to 2.5 min (36 atoms, 35 k-points, cell with vacuum) on 4 vCPUs (Intel Xeon), summing to 8.4 min.", "r²SCAN single point, 3 runs (21 k-points, cell with vacuum): from 19 s (36 atoms) to 39 s (54 atoms) on 16 vCPUs (AMD EPYC), summing to 91 s.", "r²SCAN single point with band energies, 3 runs (cell with vacuum): from 57 s (42 atoms, 28 k-points, bands at 34 k-points) to 93 s (54 atoms, 21 k-points, bands at 27 k-points) on 16 vCPUs, summing to 3.6 min.", "r²SCAN single point with band energies, 2 runs (6 atoms, bands at 1 k-point): 3 s (200 k-points) and 3 s (175 k-points) on 4 vCPUs (Intel Xeon).", "HSE06 single point, 4 runs: from 8 s (6 atoms, 200 k-points) to 4.8 min (36 atoms, 10 k-points, cell with vacuum) on 16 vCPUs (AMD EPYC), summing to 6.6 min.", "Together these used 7.8 vCPU-hours.", "These runs were for 3 cuts of its faces together."]}}